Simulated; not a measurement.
{"series": "Responses to fields and strains: AlN with 3 O on anion sites and 1 cation vacancy, in a cell of 48 formula units, as a film", "what_changes": "the strain", "about": "These values are gathered from the members' own records, and the series may have further members that aren't given here. A pair of members is compared in the methods that have both. The methods disagree on it if two put it in opposite orders, each by more than any stated margin, and it's otherwise too close to tell if one is within that margin. Signs are counted likewise. A percentage is null where the mean size is within the margin. Agreement between methods doesn't show that they're right.", "quantities": [{"quantity": "the wurtzite phase's static permittivity along c", "methods_and_checks": ["DFT, for one domain at 0 K, from structures that the learned potential PET-MAD proposed. Each functional has its own relaxations. Against measurements, the static permittivity of stress-free cells in r²SCAN+rVV10 had errors of −35 to +15% (9 values) in AlN and its alloys."], "members": [{"member": "-3%", "r²SCAN+rVV10": 8.61, "r²SCAN": 8.65, "PBEsol": 9.21, "LDA": 8.97}, {"member": "-2%", "r²SCAN+rVV10": 8.78, "r²SCAN": 8.82, "PBEsol": 9.4, "LDA": 9.15}, {"member": "-1%", "r²SCAN+rVV10": 8.98, "r²SCAN": 9.01, "PBEsol": 9.63, "LDA": 9.37}, {"member": "0%", "r²SCAN+rVV10": 9.19, "r²SCAN": 9.23, "PBEsol": 9.89, "LDA": 9.63}, {"member": "1%", "r²SCAN+rVV10": 9.45, "r²SCAN": 9.48, "PBEsol": 10.22, "LDA": 9.94}, {"member": "2%", "r²SCAN+rVV10": 9.76, "r²SCAN": 9.79, "PBEsol": 10.64, "LDA": 10.35}, {"member": "3%", "r²SCAN+rVV10": 10.18, "r²SCAN": 10.22, "PBEsol": 11.24, "LDA": 10.93}], "agreement": {"margin": 0.05, "all methods": {"on_each_member's_sign": {"agree": 7, "disagree": 0}, "on_each_pair's_order": {"agree": 21, "disagree": 0}}, "r²SCAN against r²SCAN+rVV10": {"on_each_member's_sign": {"agree": 7, "disagree": 0}, "on_each_pair's_order": {"agree": 21, "disagree": 0}, "mean_difference": 0.0357, "mean_absolute_difference_as_percent_of_the_mean_size": 0.4, "mean_absolute_difference_in_changes_between_members_as_percent_of_their_mean_size": 0.8}, "PBEsol against r²SCAN+rVV10": {"on_each_member's_sign": {"agree": 7, "disagree": 0}, "on_each_pair's_order": {"agree": 21, "disagree": 0}, "mean_difference": 0.754, "mean_absolute_difference_as_percent_of_the_mean_size": 8.1, "mean_absolute_difference_in_changes_between_members_as_percent_of_their_mean_size": 28.3}, "LDA against r²SCAN+rVV10": {"on_each_member's_sign": {"agree": 7, "disagree": 0}, "on_each_pair's_order": {"agree": 21, "disagree": 0}, "mean_difference": 0.484, "mean_absolute_difference_as_percent_of_the_mean_size": 5.2, "mean_absolute_difference_in_changes_between_members_as_percent_of_their_mean_size": 23.9}}}, {"quantity": "the wurtzite phase's e33, in C/m²", "methods_and_checks": ["DFT, for one domain at 0 K, from structures that the learned potential PET-MAD proposed. Each functional has its own relaxations. Against measurements, the constants e of stress-free cells in r²SCAN+rVV10 had errors of −13 to +24% (14 values) in AlN and its alloys."], "members": [{"member": "-3%", "r²SCAN+rVV10": 1.0, "r²SCAN": 0.96, "PBEsol": 1.05, "LDA": 1.11}, {"member": "-2%", "r²SCAN+rVV10": 1.14, "r²SCAN": 1.1, "PBEsol": 1.2, "LDA": 1.26}, {"member": "-1%", "r²SCAN+rVV10": 1.3, "r²SCAN": 1.26, "PBEsol": 1.37, "LDA": 1.43}, {"member": "0%", "r²SCAN+rVV10": 1.47, "r²SCAN": 1.43, "PBEsol": 1.55, "LDA": 1.61}, {"member": "1%", "r²SCAN+rVV10": 1.67, "r²SCAN": 1.62, "PBEsol": 1.76, "LDA": 1.82}, {"member": "2%", "r²SCAN+rVV10": 1.88, "r²SCAN": 1.83, "PBEsol": 2.0, "LDA": 2.06}, {"member": "3%", "r²SCAN+rVV10": 2.14, "r²SCAN": 2.08, "PBEsol": 2.28, "LDA": 2.35}], "agreement": {"margin": 0.015, "all methods": {"on_each_member's_sign": {"agree": 7, "disagree": 0}, "on_each_pair's_order": {"agree": 21, "disagree": 0}}, "r²SCAN against r²SCAN+rVV10": {"on_each_member's_sign": {"agree": 7, "disagree": 0}, "on_each_pair's_order": {"agree": 21, "disagree": 0}, "mean_difference": -0.0457, "mean_absolute_difference_as_percent_of_the_mean_size": 3.0, "mean_absolute_difference_in_changes_between_members_as_percent_of_their_mean_size": 1.7}, "PBEsol against r²SCAN+rVV10": {"on_each_member's_sign": {"agree": 7, "disagree": 0}, "on_each_pair's_order": {"agree": 21, "disagree": 0}, "mean_difference": 0.0871, "mean_absolute_difference_as_percent_of_the_mean_size": 5.8, "mean_absolute_difference_in_changes_between_members_as_percent_of_their_mean_size": 7.8}, "LDA against r²SCAN+rVV10": {"on_each_member's_sign": {"agree": 7, "disagree": 0}, "on_each_pair's_order": {"agree": 21, "disagree": 0}, "mean_difference": 0.149, "mean_absolute_difference_as_percent_of_the_mean_size": 9.8, "mean_absolute_difference_in_changes_between_members_as_percent_of_their_mean_size": 8.3}}}, {"quantity": "the wurtzite phase's d33 with its plane clamped, in pm/V", "methods_and_checks": ["DFT, for one domain at 0 K, from structures that the learned potential PET-MAD proposed. Each functional has its own relaxations. Against measurements, the constants d of stress-free cells in r²SCAN+rVV10 had errors of −22 to +28% (9 values) in AlN and its alloys."], "members": [{"member": "-3%", "r²SCAN+rVV10": 2.21, "r²SCAN": 2.13, "PBEsol": 2.5, "LDA": 2.52}, {"member": "-2%", "r²SCAN+rVV10": 2.7, "r²SCAN": 2.62, "PBEsol": 3.07, "LDA": 3.07}, {"member": "-1%", "r²SCAN+rVV10": 3.3, "r²SCAN": 3.21, "PBEsol": 3.77, "LDA": 3.75}, {"member": "0%", "r²SCAN+rVV10": 4.04, "r²SCAN": 3.92, "PBEsol": 4.63, "LDA": 4.59}, {"member": "1%", "r²SCAN+rVV10": 4.95, "r²SCAN": 4.81, "PBEsol": 5.72, "LDA": 5.66}, {"member": "2%", "r²SCAN+rVV10": 6.14, "r²SCAN": 5.95, "PBEsol": 7.18, "LDA": 7.1}, {"member": "3%", "r²SCAN+rVV10": 7.75, "r²SCAN": 7.49, "PBEsol": 9.23, "LDA": 9.13}], "agreement": {"margin": 0.05, "all methods": {"on_each_member's_sign": {"agree": 7, "disagree": 0}, "on_each_pair's_order": {"agree": 21, "disagree": 0}}, "r²SCAN against r²SCAN+rVV10": {"on_each_member's_sign": {"agree": 7, "disagree": 0}, "on_each_pair's_order": {"agree": 21, "disagree": 0}, "mean_difference": -0.137, "mean_absolute_difference_as_percent_of_the_mean_size": 3.1, "mean_absolute_difference_in_changes_between_members_as_percent_of_their_mean_size": 3.2}, "PBEsol against r²SCAN+rVV10": {"on_each_member's_sign": {"agree": 7, "disagree": 0}, "on_each_pair's_order": {"agree": 21, "disagree": 0}, "mean_difference": 0.716, "mean_absolute_difference_as_percent_of_the_mean_size": 16.1, "mean_absolute_difference_in_changes_between_members_as_percent_of_their_mean_size": 20.7}, "LDA against r²SCAN+rVV10": {"on_each_member's_sign": {"agree": 7, "disagree": 0}, "on_each_pair's_order": {"agree": 21, "disagree": 0}, "mean_difference": 0.676, "mean_absolute_difference_as_percent_of_the_mean_size": 15.2, "mean_absolute_difference_in_changes_between_members_as_percent_of_their_mean_size": 18.5}}}, {"quantity": "the wurtzite phase's thickness coupling kt², in %", "methods_and_checks": ["DFT, for one domain at 0 K, from structures that the learned potential PET-MAD proposed. Each functional has its own relaxations. Against measurements, the coupling of stress-free cells in r²SCAN+rVV10 had errors of −4 to +94% (7 values) in AlN and its alloys."], "members": [{"member": "-3%", "r²SCAN+rVV10": 2.8, "r²SCAN": 2.6, "PBEsol": 3.1, "LDA": 3.4}, {"member": "-2%", "r²SCAN+rVV10": 3.8, "r²SCAN": 3.6, "PBEsol": 4.2, "LDA": 4.6}, {"member": "-1%", "r²SCAN+rVV10": 5.1, "r²SCAN": 4.8, "PBEsol": 5.7, "LDA": 6.1}, {"member": "0%", "r²SCAN+rVV10": 6.8, "r²SCAN": 6.4, "PBEsol": 7.6, "LDA": 8.0}, {"member": "1%", "r²SCAN+rVV10": 9.0, "r²SCAN": 8.5, "PBEsol": 10.0, "LDA": 10.5}, {"member": "2%", "r²SCAN+rVV10": 11.8, "r²SCAN": 11.2, "PBEsol": 13.2, "LDA": 13.7}, {"member": "3%", "r²SCAN+rVV10": 15.5, "r²SCAN": 14.7, "PBEsol": 17.4, "LDA": 18.1}], "agreement": {"margin": 0.15, "all methods": {"on_each_member's_sign": {"agree": 7, "disagree": 0}, "on_each_pair's_order": {"agree": 21, "disagree": 0}}, "r²SCAN against r²SCAN+rVV10": {"on_each_member's_sign": {"agree": 7, "disagree": 0}, "on_each_pair's_order": {"agree": 21, "disagree": 0}, "mean_difference": -0.429, "mean_absolute_difference_as_percent_of_the_mean_size": 5.5, "mean_absolute_difference_in_changes_between_members_as_percent_of_their_mean_size": 4.8}, "PBEsol against r²SCAN+rVV10": {"on_each_member's_sign": {"agree": 7, "disagree": 0}, "on_each_pair's_order": {"agree": 21, "disagree": 0}, "mean_difference": 0.914, "mean_absolute_difference_as_percent_of_the_mean_size": 11.7, "mean_absolute_difference_in_changes_between_members_as_percent_of_their_mean_size": 12.4}, "LDA against r²SCAN+rVV10": {"on_each_member's_sign": {"agree": 7, "disagree": 0}, "on_each_pair's_order": {"agree": 21, "disagree": 0}, "mean_difference": 1.37, "mean_absolute_difference_as_percent_of_the_mean_size": 17.5, "mean_absolute_difference_in_changes_between_members_as_percent_of_their_mean_size": 15.0}}}, {"quantity": "the wurtzite phase's C33, in GPa", "methods_and_checks": ["DFT, for one domain at 0 K, from structures that the learned potential PET-MAD proposed. Each functional has its own relaxations. Against measurements, the stiffness of stress-free cells in r²SCAN+rVV10 had errors of −16 to +14% (19 values) in AlN and its alloys."], "members": [{"member": "-3%", "r²SCAN+rVV10": 452.0, "r²SCAN": 450.0, "PBEsol": 419.0, "LDA": 439.0}, {"member": "-2%", "r²SCAN+rVV10": 423.0, "r²SCAN": 421.0, "PBEsol": 391.0, "LDA": 409.0}, {"member": "-1%", "r²SCAN+rVV10": 394.0, "r²SCAN": 393.0, "PBEsol": 363.0, "LDA": 380.0}, {"member": "0%", "r²SCAN+rVV10": 365.0, "r²SCAN": 365.0, "PBEsol": 335.0, "LDA": 351.0}, {"member": "1%", "r²SCAN+rVV10": 337.0, "r²SCAN": 337.0, "PBEsol": 307.0, "LDA": 321.0}, {"member": "2%", "r²SCAN+rVV10": 307.0, "r²SCAN": 308.0, "PBEsol": 278.0, "LDA": 290.0}, {"member": "3%", "r²SCAN+rVV10": 276.0, "r²SCAN": 277.0, "PBEsol": 247.0, "LDA": 257.0}], "agreement": {"margin": 1.5, "all methods": {"on_each_member's_sign": {"agree": 7, "disagree": 0}, "on_each_pair's_order": {"agree": 21, "disagree": 0}}, "r²SCAN against r²SCAN+rVV10": {"on_each_member's_sign": {"agree": 7, "disagree": 0}, "on_each_pair's_order": {"agree": 21, "disagree": 0}, "mean_difference": -0.429, "mean_absolute_difference_as_percent_of_the_mean_size": 0.3, "mean_absolute_difference_in_changes_between_members_as_percent_of_their_mean_size": 2.0}, "PBEsol against r²SCAN+rVV10": {"on_each_member's_sign": {"agree": 7, "disagree": 0}, "on_each_pair's_order": {"agree": 21, "disagree": 0}, "mean_difference": -30.6, "mean_absolute_difference_as_percent_of_the_mean_size": 8.4, "mean_absolute_difference_in_changes_between_members_as_percent_of_their_mean_size": 2.3}, "LDA against r²SCAN+rVV10": {"on_each_member's_sign": {"agree": 7, "disagree": 0}, "on_each_pair's_order": {"agree": 21, "disagree": 0}, "mean_difference": -15.3, "mean_absolute_difference_as_percent_of_the_mean_size": 4.2, "mean_absolute_difference_in_changes_between_members_as_percent_of_their_mean_size": 3.2}}}]}